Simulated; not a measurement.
{"defect": "Hf in place of Si", "place": "2.5 Å into the amorphous SiO₂ from interface 2, the first interface of SiO₂ with Hf₀.₅Zr₀.₅O₂", "stack": "Hf₀.₅Zr₀.₅O₂/SiO₂ on Si(001)", "series": ["Hf on the Si site of amorphous SiO₂ in a stack of Hf₀.₅Zr₀.₅O₂/SiO₂ on Si(001), by its depth at interface 2, the first interface of SiO₂ with Hf₀.₅Zr₀.₅O₂"], "model": "The clean cell has 289 atoms and is 10.9 × 10.9 Å in the plane. It repeats 16 Å of Si, 6 Å of amorphous SiO₂, 10 Å of amorphous Hf₀.₅Zr₀.₅O₂ and 6 Å of amorphous SiO₂, with no vacuum. The cell is a periodic stack of 16 Å of Si(001), at its own r²SCAN lattice in the plane, and 10 Å of amorphous Hf₀.₅Zr₀.₅O₂, of about 7.5 g/cm³, with 6 Å of amorphous SiO₂ between them on each side. The channel's two faces have 24 Si–O and 4 Si–H bonds, and 2 Si–Si between their own atoms. The film has just enough oxygen to close every shell. The learned potentials NEP89 and PET-MAD melted the film and cooled it over about 160 ps, with restraints that kept the faces' chosen bonds, the layers and a small dipole, and kept it from crystallising. It was chosen from several such quenches for a clean gap and a weak field in the channel, in r²SCAN, as HfO₂/SiO₂ on Si(001), whose elements were then changed. r²SCAN made and undid 12 defects in it, to let it settle, and relaxed its atoms and its period. A real interface has many local structures, and this is only one model.", "method": "Plane-wave PAW DFT in our DFT code, with waves that fade out about a cutoff of 510 eV and end at 561, the one k-point (¼, ¼, ¼) and 0.01 eV of Gaussian smearing. The meta-GGA r²SCAN and the screened hybrid HSE06 each relaxed all the atoms, at a fixed lattice. The learned potential PET-MAD, which knows no charge, relaxed 46 starts near this site and proposed 13 forms. Rough neutral single points, and then the relaxed states' orbitals, suggested which charges could be stable with the Fermi level between about -1.6 and 2.7 eV on HSE06's scale below. No charge past ±4 was tried, nor past ±2 in a cell that differs from the clean one only by an O atom or an added H. r²SCAN relaxed the likeliest forms, and some that were built by rule, with the charge 0 or −1. In each charge that it held, it also relaxed any new form among the lowest two that another learned potential found from those forms and 32 or more distortions. That search had two rounds, whose starts and forms are counted together, repeats included. The second had more and other distortions, and handed up to twice as many forms to r²SCAN. HSE06 relaxed the lowest of them and further starts, with the charge 0 or −1. Each charge's lowest state was then solved again, in every functional, with a free spin and a search for lower electronic states. A charge counts only if it stays at the defect. Its periodic images are removed by this study's own solution of Komsa and Pasquarello's model, with a Gaussian charge and a fitted dipole between layers of calculated permittivity, lined up at the far atoms. As a check, HSE06 relaxed each state again in a cell of twice the area, without that search. A layer's band edges are calculated apart, in the same functional on a k-mesh, and lined up by the potential at its inner atoms. They are the bulk material's, and lack a thin layer's confinement, though a monolayer's are those of the lone sheet. A crystal's have r²SCAN's shift from spin–orbit coupling, which nothing else has, and a glass's lie in the tails of its bands. No energy has vibrations or temperature.", "known_errors": "Against 10 measured levels of dangling bonds at Si and SiC under SiO₂, HSE06 was 0.58 eV off on average (28% of the gap). That failed our check, as it did no better between like cases than predicting no change. On Si its +1/0 levels were on average 0.31 eV too low (28%), and its 0/−1 levels 0.13 eV too high (12%). On SiC those of a C adatom over a second-layer C, which may not be the measured centre, were 2.01 eV too high (62%). Against 46 measured levels of main-group defects in bulk crystals, placed in the middle of such stacks' channels, HSE06 gave a value for 43, and was 0.13 eV off on average (7% of the gap). That missed our marks, but beat predicting no change between like cases. Against 24 measured levels of transition metals placed likewise, HSE06 was 0.18 eV off on average (13% of the gap). That passed our check. Against 9 measured levels in insulators, which are less surely assigned, HSE06 gave a value for 7, and was 0.54 eV off on average (8% of the insulator's calculated gap), mostly too low. That missed our marks, but beat predicting no change between like cases. Against 36 measured valence offsets at insulators, HSE06 was 0.73 eV off on average (36% of their size), mostly too low. That missed our marks, but beat predicting no change between like cases. HSE06's isotropic hyperfine couplings were a median of 22% from 9 measured ones. That missed our marks, but beat predicting no change between like cases. This stack's HSE06 barrier for holes from Si into amorphous SiO₂, as a mean over its interfaces, is 0.60 eV (13%) under the median of 4 laboratories' measurements. This stack's HSE06 barrier for electrons from the valence edge of Si into amorphous SiO₂, as a mean over its interfaces, is 0.63 eV (15%) under the median of 2 laboratories' measurements. A 4×4 k-mesh moved r²SCAN's formation energies of seven defects by up to 0.03 eV (about 1%) in a stack on Si that is 12 Å wide, and a Si vacancy's by 0.18 eV (about 5%) in one of 11 Å. The search for forms had one round unless the method says two, and it can miss a lower one, above all in a glass. After one round, a harder search put some charge over 0.1 eV lower in r²SCAN in 18 of 70 random defects, by 0.55 eV on average (19% of those formation energies) and up to 1.3. After two, a third round did so in 8 of 50 others, by 0.47 eV on average (23% of those formation energies) and up to 1.0. A state with fewer than two unpaired electrons had our DFT code's light search for lower electronic states, and its standard one lowered none of 180 such states. In 139 defects, VASP's r²SCAN levels on the same structures differed by 0.02 eV on average (0.8% of the first layer's HSE06 gap).", "notes": ["In a cell of twice the area, charge 0 relaxed to other bonds, which is part of its change there.", "None of the other charges that were tried gave HSE06 a deep level in that range. This cell can't show a shallow level.", "The defect may have further levels in its own layer's wider gap, since a charge whose orbital lies in the bands of Si can't be kept on it here."], "conventions": "Edges, levels and orbitals count from each functional's own valence edge of Si, where that layer comes nearest to the defect. A formation energy has the Fermi level there, and exchanges atoms with hcp Hf and Si. A solid element has its r²SCAN structure, a dense k-mesh, and no spin unless it's Cr, Mn, Fe, Co or Ni. A hybrid's energy for a metal is a doubtful zero, as the program often warned there of an unstable state, and its search lowered Co and Ni by 0.1 to 0.3 eV an atom. Atoms keep their numbers in the clean stack. The near atoms' places count from the defect's centre, with z across the layers. Each is at its periodic image nearest that, so a bond may cross the cell's edge. An IAO charge is an atom's charge in our DFT code's intrinsic atomic orbitals.", "the_site_in_the_clean_stack_in_HSE06": {"atoms": [{"atom": "Si254", "bonds_angstrom": ["O 1.604", "O 1.610", "O 1.621", "O 1.628"], "bond_angles_degrees": [105.4, 108.8, 109.1, 109.5, 111.7, 112.1], "iao_charge": 1.83}]}, "band_edges_eV": {"HSE06": {"Si": {"valence": 0.0, "conduction": 1.13}, "amorphous SiO₂": {"valence": -3.67, "conduction": 3.81}, "amorphous Hf₀.₅Zr₀.₅O₂": {"valence": -3.1, "conduction": 2.2}}, "HISS": {"Si": {"valence": 0.0, "conduction": 1.41}, "amorphous SiO₂": {"valence": -4.17, "conduction": 4.37}, "amorphous Hf₀.₅Zr₀.₅O₂": {"valence": -3.53, "conduction": 2.57}}, "TASK": {"Si": {"valence": 0.0, "conduction": 1.0}, "amorphous SiO₂": {"valence": -3.42, "conduction": 5.07}, "amorphous Hf₀.₅Zr₀.₅O₂": {"valence": -2.84, "conduction": 2.16}}, "r²SCAN": {"Si": {"valence": 0.0, "conduction": 0.76}, "amorphous SiO₂": {"valence": -3.07, "conduction": 3.29}, "amorphous Hf₀.₅Zr₀.₅O₂": {"valence": -2.63, "conduction": 1.59}}, "G₀W₀ from HSE06, in the bulk crystal, on HSE06's scale, with no like correction to the defect's levels": {"known_error": "G₀W₀'s edges aren't shown to be better than the hybrids'. It has no vertex terms or vibrations, its gap of Si is 1.41 eV, or 26% over the 1.12 measured at room temperature, and a start from r²SCAN made seven crystals' gaps 6 to 15% narrower.", "Si": {"valence": -0.55, "conduction": 0.86}}}, "lowest held charges as the Fermi level rises through the gap of Si": {"HSE06": ["0"], "HISS": ["0"], "TASK": ["0"], "r²SCAN": ["0"]}, "charge_states": [{"charge": "0", "formation_energy_eV": {"HSE06": -0.82, "HISS": -0.77, "r²SCAN": -0.91}, "in_HSE06": {"net_spin_moment_mu_B": 0, "atoms": [{"atom": "Hf290", "bonds_angstrom": {"O120": 1.9, "O241": 1.918, "O156": 1.934, "O214": 1.942}, "bond_angles_degrees": [99.6, 108.3, 109.3, 110.7, 111.9, 115.8], "iao_charge": 1.65}, {"atom": "Zr136", "bonds_angstrom": {"O226": 1.989, "O124": 2.005, "O167": 2.027, "O288": 2.094, "O238": 2.098}, "iao_charge": 1.61, "iao_charge_in_the_clean_stack": 1.62}, {"atom": "O165", "bonds_angstrom": {"Zr148": 2.036, "Zr168": 2.17, "Zr274": 2.384}, "bond_angles_degrees": [102.7, 107.9, 113.9], "iao_charge": -0.83, "iao_charge_in_the_clean_stack": -0.82}], "new_bonds_angstrom": {"O120–Hf290": 1.9, "O156–Hf290": 1.93, "O165–Zr274": 2.38, "O214–Hf290": 1.94, "O241–Hf290": 1.92}, "broken_bonds_angstrom": {"Zr136–O165": 2.85}, "largest_move_of_a_host_atom_angstrom": {"within 5 Å": 0.43, "beyond": 0.47}, "included_correction_for_periodic_images_eV": 0.0, "near_atoms_angstrom": {"Hf290": [0.0, 0.0, 0.0], "O120": [0.57, 1.42, -1.13], "O241": [1.01, -0.07, 1.63], "O156": [-1.78, 0.62, 0.42], "O214": [-0.07, -1.65, -1.03], "Si189": [-2.83, 0.42, 1.59], "Si275": [-0.87, -2.42, -2.18], "Si119": [0.38, 2.89, -1.72], "O121": [-2.18, -0.33, 2.88], "Hf239": [0.99, 0.47, 3.5], "O132": [0.65, 2.55, 2.75], "O100": [-1.8, -1.41, -3.07], "O272": [-1.17, 3.4, -1.53], "O98": [-0.62, 0.72, -3.97], "O236": [1.58, 3.75, -1.03], "O205": [-1.89, -3.46, -1.47], "O163": [-2.69, -2.54, 2.0], "Zr274": [2.39, 1.63, 6.51], "O238": [1.54, -5.47, 7.02], "O167": [0.07, 3.1, 8.84], "O165": [2.79, 2.65, 8.63], "O124": [-0.35, -4.64, 8.56], "Zr136": [1.04, 4.88, 8.99], "Zr168": [4.26, 4.22, 8.35], "Zr148": [3.45, 1.09, 9.76], "O288": [2.96, -5.26, 9.37], "O226": [0.74, 4.39, 10.89]}}, "change of HSE06's formation energy in a cell of twice the area, eV": 0.03, "higher_forms_without_the_electronic_search": {"HSE06": [{"eV_higher": 0.16, "net_spin_moment_mu_B": 0, "new_bonds_angstrom": {"O120–Hf290": 1.9, "O156–Hf290": 1.93, "O163–Si189": 1.67, "O165–Zr274": 2.35, "O190–Zr230": 2.72, "O214–Hf290": 1.95, "O241–Hf290": 1.92}, "broken_bonds_angstrom": {"Zr136–O165": 2.84, "Si189–O259": 3.22}}], "r²SCAN": [{"eV_higher": 0.14, "net_spin_moment_mu_B": 0, "new_bonds_angstrom": {"O120–Hf290": 1.9, "O156–Hf290": 1.93, "O163–Si189": 1.67, "O165–Zr274": 2.35, "O190–Zr230": 2.75, "O214–Hf290": 1.95, "O241–Hf290": 1.92}, "broken_bonds_angstrom": {"Si189–O259": 3.2}}, {"eV_higher": 0.34, "net_spin_moment_mu_B": 0, "new_bonds_angstrom": {"O120–Hf290": 1.91, "O121–Hf239": 2.52, "O121–Hf290": 2.51, "O156–Hf290": 2.01, "O214–Hf290": 1.94, "O241–Hf290": 1.95, "O244–Hf253": 2.54}, "broken_bonds_angstrom": {"O121–Hf253": 3.23, "Hf239–O286": 3.25}}]}}], "to_add_to_HSE06's_formation_energies_eV": {"with Si from amorphous SiO₂ that is in equilibrium with the element O": -8.58}, "charges_tried_and_not_held": {"HSE06": {"−1": "an electron lay in the stack's own empty states, wholly or in part"}, "r²SCAN": {"−1": "an electron lay in the stack's own empty states, wholly or in part"}}, "agreement_of_the_functionals": {"formation_energies_of_one_sign": "1 of 1"}, "run_times": ["r²SCAN relaxation in our DFT code, 5 runs (289 atoms): 153 to 731 s each on 16 vCPUs (AMD EPYC, Intel Xeon).", "search of the defect's forms with the learned potential PET-MAD, 2 runs (289 atoms): 307 to 438 s each on 16 vCPUs (AMD EPYC).", "r²SCAN single point with a search for lower states in our DFT code (289 atoms): 189 s on 32 vCPUs (AMD EPYC).", "r²SCAN rough single points on the proposed forms in our DFT code, 4 runs (289 atoms): 218 to 362 s each on 16 vCPUs (AMD EPYC 9755, Intel Xeon, Intel Xeon 6975P-C, Intel Xeon Platinum 8259CL).", "relaxations with a learned potential, and not DFT, 2 runs (289 atoms): 4 to 17 s each on one shared H100.", "r²SCAN single point with a search for lower states in our DFT code (289 atoms): 19 s on one H100.", "r²SCAN relaxation in our DFT code, 2 runs (289 atoms): 23 to 29 s each on one H100.", "HSE06 relaxation in our DFT code (289 atoms): 484 s on 32 vCPUs (AMD EPYC).", "HSE06 single point with a search for lower states in our DFT code (289 atoms): 1,316 s on 32 vCPUs (AMD EPYC).", "HSE06 relaxation in our DFT code, 4 runs (289 to 578 atoms): 24 to 153 s each on one H100.", "HSE06 single point with a search for lower states in our DFT code (289 atoms): 70 s on one H100.", "HISS single point with a search for lower states in our DFT code (289 atoms): 88 s on one H100.", "HISS single point with a search for lower states in our DFT code (289 atoms): 1,552 s on 32 vCPUs (AMD EPYC).", "TASK single point with a search for lower states in our DFT code (289 atoms): 20 s on one H100.", "TASK single point with a search for lower states in our DFT code (289 atoms): 173 s on 32 vCPUs (AMD EPYC).", "HSE06 relaxation in our DFT code (578 atoms): 70 s on one H200."]}